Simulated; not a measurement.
{"formula": "CdGaPS", "space_group": "R3m", "property": "Pockels effect", "method": {"name": "r²SCAN perturbation theory for χ⁽²⁾, the Raman tensors, the Born charges and the vibrations at Γ, in a clamped cell at 0 K and at low optical frequency", "program": "The DFT code, with our own scripts for combining those by Veithen, Gonze and Ghosez's formula", "known_error": "In our tests on ten bulk crystals with gaps over 1.5 eV in r²SCAN, a main entry was typically 16% from the measured one and 0.6 to 1.3 times it, but three or four times off against films of AlN and GaN, and other entries were rougher."}, "notes": ["r is in Voigt's notation, with x along a and z along c. Symmetry gives the entries that aren't listed, and all change sign in the inverted crystal.", "Each largest value is over all polarisations of the light and directions of the field. The field's sense, which isn't given, is the one that makes r positive, and its parts' signs follow that.", "A field E changes the refractive index n by −n³rE/2.", "The remaining notes are on the crystal's structure and ground state.", "The gap in r²SCAN is typically 20 to 30% too narrow, by our tests."], "structure": {"cell": {"a": 3.949, "c": 19.997}, "sites": [["Cd", "3a", 0, 0, 0], ["Ga", "3a", 0, 0, 0.4949], ["P", "3a", 0, 0, 0.1261], ["S", "3a", 0, 0, 0.6112]], "relaxed_in": "r²SCAN", "starting_structure": "a calculated one, made by putting other elements into a structure from the Materials Project or the Crystallography Open Database and relaxing it with the learned potential PET-OMat"}, "values": {"largest_r_pm_per_V": 2.93, "largest_n3r_pm_per_V": 58.9, "largest_n3r_over_the_permittivity_along_the_field_pm_per_V": 5.57, "of_the_largest_r": {"light_polarised": "along c", "field": "along c", "electrons_part_pm_per_V": 3.06, "ions_part_pm_per_V": -0.13, "clamped_permittivity_along_the_field": 10.6, "vibrations_that_give_most": [{"frequency_cm-1": 308, "part_pm_per_V": -0.31, "kinetic_energy": "37% on S, 31% on P and 29% on Ga"}, {"frequency_cm-1": 342, "part_pm_per_V": 0.12, "kinetic_energy": "56% on P and 42% on S"}, {"frequency_cm-1": 182, "part_pm_per_V": 0.07, "kinetic_energy": "49% on Cd and 42% on Ga"}]}, "r_pm_per_V": {"r33": -2.93, "r22": 1.59, "r51": 1.28, "r13": 0.99}, "electrons_parts_pm_per_V": {"r33": -3.06, "r22": 1.86, "r51": 1.16, "r13": 1.14}, "ions_parts_pm_per_V": {"r33": 0.13, "r22": -0.27, "r51": 0.12, "r13": -0.15}, "refractive_indices_for_light_polarised": {"across c": 2.743, "along c": 2.719}}, "ground_state": {"method": "r²SCAN", "program": "dft", "energy_above_hull_meV_per_atom": 39, "magnetic_order": "none"}, "notes_on_the_results": {"notes": ["The electrons' response keeps r²SCAN's own gap, which is about 1.7 eV on its k-mesh, though a mesh can miss the band edges. The cell is clamped, as above its acoustic resonances, so the part that a piezoelectric strain adds is left out.", "The product n³r is largest for about the same light and field as r.", "The ratio of n³r to the clamped permittivity along the field is largest for about the same light and field as r."]}, "run_times": {"this_property": ["r²SCAN DFPT Raman tensors and χ⁽²⁾ with their ground state (4 atoms, 6×6×6 k-mesh, 15×15×15 k-mesh for the density and further k-points of its own for the field's response): 4.9 min on 16 vCPUs (AMD EPYC).", "r²SCAN DFPT Γ-point phonons, permittivity and Born charges with their ground state (4 atoms, 196 k-points, 784-point k-mesh for the density and further k-points of its own for the field's response): 95 s on 4 vCPUs (AMD EPYC).", "Together these used 85 vCPU-minutes."]}}